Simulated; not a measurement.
{"formula": "Mg5Au4Al4", "space_group": "I4/m", "property": "plasma frequency and Fermi velocity", "method": {"name": "r²SCAN", "program": "The DFT code and BoltzTraP2 26.3.1", "known_error": "In our tests on 28 metals, its plasma frequencies missed the measured ones by 13% in the median and were mostly too high, most of all in the magnets Fe and FeSn, at 1.7 and 2.6 times the measured."}, "notes": ["BoltzTraP2 interpolated the bands from 7503 irreducible k-points. The sums over the Fermi surface are at 300 K, without spin–orbit coupling. The plasma frequency is Drude's, unscreened. All electrons are taken to have one mean free path λ, which isn't calculated. Correlations that make electrons heavier are left out."], "structure": {"cell": {"a": 10.886, "c": 4.025}, "sites": [["Mg", "2a", 0, 0, 0], ["Mg", "8h", 0.2993, 0.3673, 0], ["Au", "8h", 0.057, 0.2444, 0], ["Al", "8h", 0.105, 0.5785, 0]], "relaxed_in": "r²SCAN", "starting_structure": "a calculated one from the Alexandria database"}, "values": {"plasma_frequency_eV": 5.75, "rms_fermi_velocity_1e5_m_per_s": 8.75, "resistivity_times_mean_free_path_1e-16_ohm_m2": 13.9, "lowest_plasma_frequency_eV": 5.22, "highest_plasma_frequency_eV": 6.69, "resistivity_times_mean_free_path_along_best_axis_1e-16_ohm_m2": 11.3, "resistivity_times_mean_free_path_along_worst_axis_1e-16_ohm_m2": 15.7}, "ground_state": {"method": "r²SCAN", "program": "dft", "energy_above_hull_meV_per_atom": 61, "magnetic_order": "none"}, "notes_on_the_results": {"notes": ["The plasma frequency is 5.22 eV in the ab plane and 6.69 along c, with a root mean square of 5.75. On their own k-mesh, these sums have 0.30 states per eV and atom at the Fermi level.", "The resistivity times λ is 15.7 × 10⁻¹⁶ Ω m² in the ab plane and 11.3 along c, with a harmonic mean of 13.9."]}, "run_times": {"this_property": ["r²SCAN single point with band energies, 19 runs (13 atoms, 180 k-points): from 8 s (bands at 53 k-points) to 34 s (bands at 1,071 k-points) on 16 vCPUs (AMD EPYC), summing to 7.6 min.", "BoltzTraP2, band interpolation and Boltzmann transport, 5 runs (13 atoms, 8 bands): from 8 s (53 irreducible k-points) to 49 s (2,639 irreducible k-points) on 4 vCPUs (AMD EPYC), summing to 99 s.", "BoltzTraP2, band interpolation and Boltzmann transport (13 atoms, 8 bands, 7,503 irreducible k-points): 3.3 min on 32 vCPUs (AMD EPYC).", "Together these used 3.9 vCPU-hours."]}}